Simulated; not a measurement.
{"formula": "Mn3Sb2O4I4", "space_group": "Cmce", "property": "dielectric response", "method": {"name": "r²SCAN+U+rVV10 (U = 1.7 eV on Mn) finite displacements for the vibrations and the Born charges, by forces and Berry phases, and HSE06 perturbation theory for the electronic permittivity, at 0 K, in its magnetic order and averaged over that order's domains", "program": "dft", "known_error": "In our tests of this method on magnetic insulators in which HSE06 gave a value, most of them with a U, the electronic permittivity was typically 5% from the measured one (12 crystals, whose mean errors reached 10%), and the static one typically 7% (15, many measured at room temperature, whose mean errors reached 21%), but no tested crystal was made of layers or chains."}, "notes": ["The indices and the reflectance, at normal incidence, hold well below the gap and above the vibrations, and the polarisability is by Clausius and Mossotti's relation. A single permittivity is a mean over directions, and the single index and the reflectance follow from the mean electronic permittivity. The principal indices are listed lowest first, and the birefringence is their spread.", "Tensors have x along a and y in the plane of a and b, and a Born tensor is that of the atom at its site's listed position, with a row for each direction of the field. An element's sites are numbered in the structure's order.", "The listed frequencies are harmonic, at Γ and transverse, with each degenerate set given once. Stability away from Γ wasn't calculated.", "The values leave out spin–orbit coupling.", "The remaining notes are on the crystal's structure and ground state.", "In our tests on oxides, the gap in r²SCAN with a U missed measured ones by 0.5 eV on average, and was about as often too wide as too narrow.", "r²SCAN+U+rVV10 can choose the wrong magnetic order, or give one to a crystal that really has none."], "caution": "Some of these results are doubtful; see the notes after them.", "structure": {"cell": {"a": 6.504, "b": 13.604, "c": 14.974}, "sites": [["Mn", "4a", 0, 0, 0], ["Mn", "8e", 0.25, 0.0115, 0.25], ["Sb", "8f", 0, 0.1012, 0.4449], ["O", "8d", 0.3082, 0, 0], ["O", "8f", 0, 0.0378, 0.3281], ["I", "8f", 0, 0.1335, 0.8417], ["I", "8f", 0, 0.1676, 0.1258]], "relaxed_in": "r²SCAN+U+rVV10 (U = 1.7 eV on Mn)", "starting_structure": "a calculated one from the Materials Project"}, "values": {"static_permittivity": 11.9, "electronic_permittivity": 4.45, "ionic_permittivity": 7.42, "refractive_index": 2.11, "principal_refractive_indices": [2.044, 2.079, 2.205], "birefringence": 0.161, "reflectance_below_the_gap": 0.127, "electronic_polarisability_Å3_per_formula_unit": 42.3, "static_permittivity_tensor": [[16.3, 0, 0], [0, 6.7, 0], [0, 0, 12.6]], "electronic_permittivity_tensor": [[4.86, 0, 0], [0, 4.18, 0], [0, 0, 4.32]], "born_charges_e": [{"site": "Mn1", "mean": 2.5, "tensor": [[2.82, 0, 0], [0, 1.98, -0.1], [0, -0.11, 2.7]]}, {"site": "Mn2", "mean": 2.49, "tensor": [[2.84, 0, 0.22], [0, 1.97, 0], [-0.06, 0, 2.65]]}, {"site": "Sb", "mean": 3.41, "tensor": [[3.78, 0, 0], [0, 3.03, -0.34], [0, -0.91, 3.43]]}, {"site": "O1", "mean": -2.23, "tensor": [[-2.74, 0, 0], [0, -2.18, -0.64], [0, -1.58, -1.78]]}, {"site": "O2", "mean": -2.28, "tensor": [[-2.25, 0, 0], [0, -1.31, -0.66], [0, -1.01, -3.27]]}, {"site": "I1", "mean": -1.16, "tensor": [[-0.94, 0, 0], [0, -1.34, -0.2], [0, -0.23, -1.21]]}, {"site": "I2", "mean": -1.47, "tensor": [[-2.1, 0, 0], [0, -1.16, 0.05], [0, 0.14, -1.16]]}], "infrared_active_frequencies_cm-1": [31, 44, 46, 55, 56, 62, 71, 72, 78, 78, 96, 98, 102, 107, 122, 129, 142, 142, 154, 159, 168, 174, 270, 280, 319, 335, 458, 517, 561, 566, 658, 658], "permittivity_that_each_adds": [0.05, 0.0, 0.44, 2.33, 0.07, 0.41, 0.17, 0.0, 0.1, 0.28, 0.63, 0.29, 0.85, 0.01, 0.1, 0.16, 0.02, 0.01, 0.19, 0.07, 0.08, 0.16, 0.02, 0.0, 0.08, 0.0, 0.2, 0.32, 0.08, 0.19, 0.07, 0.05], "other_optical_frequencies_cm-1": [20, 31, 33, 34, 48, 55, 58, 58, 62, 64, 67, 72, 76, 78, 87, 90, 93, 94, 94, 96, 104, 120, 126, 156, 166, 198, 206, 208, 221, 254, 271, 279, 312, 429, 431, 454, 481, 482, 566, 638, 657, 693, 700], "highest_polar_longitudinal_frequency_cm-1": 682}, "ground_state": {"method": "r²SCAN+U+rVV10", "program": "dft", "energy_above_hull_meV_per_atom": 0, "magnetic_order": "antiferromagnetic"}, "notes_on_the_results": {"notes": ["Those differ slightly, which adds to the error of any difference between the runs, and can by itself fail a check.", "Perturbation theory here doesn't take r²SCAN with spin, so the electronic permittivity is HSE06's, on the same structure. The field's k-mesh was a little too coarse. So HSE06's response is corrected by half of the change that PBEsol+U shows from that mesh to a converged one, since HSE06's electronic permittivity changed by about that share in our tests. Uncorrected, the mean electronic permittivity is 4.42.", "Light that passes straight through the layers has indices of 2.079 and 2.205, which differ by 0.126.", "For a field straight across the layers the static permittivity is 6.70. Of the 7.42 that the ions add to the mean permittivity, 2.33 comes from the vibration at 55 cm⁻¹ (kinetic energy 49% I and 38% Sb), 0.85 from that at 102 cm⁻¹ (49% I and 41% Mn) and 0.63 from that at 96 cm⁻¹ (69% Mn and 30% I). The lowest vibration that adds 0.1 or more is at 46 cm⁻¹ (67% I and 25% Mn), and adds 0.44. The polar vibrations' mean frequency, weighted by what each adds and taken over inverse squares, is 72 cm⁻¹.", "The lowest optical vibration's kinetic energy is 57% I, 24% Mn and 16% Sb, and the highest one's 96% O.", "The lowest vibration at Γ, at 20 cm⁻¹, is too near zero to tell whether the crystal would distort.", "The structure's symmetry forbids piezoelectricity.", "For comparison, the crystal was relaxed again and calculated wholly in PBEsol, with a U of 3.9 eV on Mn, without dispersion forces. Its volume there is 0.4% larger. Its gap on the k-mesh is then 2.07 eV. That gives a mean electronic permittivity of 5.03 and a static one of 14.7, with the lowest vibration at 7 cm⁻¹. That relaxation, and any run in PBEsol with phonons or Berry phases, count in this record's times, but not in its values."]}, "run_times": {"this_property": ["r²SCAN+U+rVV10 finite-difference Γ-point phonons with their ground state (26 atoms, 24 k-points, spin-polarised): 47 min on 16 vCPUs (Intel Xeon).", "r²SCAN+U+rVV10 single point with Berry-phase polarisation, 40 runs (26 atoms, 50 k-points, spin-polarised): 47 s to 2.8 min each on 16 vCPUs, summing to 64 min.", "HSE06 single point (26 atoms, 12 k-points, spin-polarised): 1.9 min on 16 vCPUs (Intel Xeon).", "HSE06 DFPT permittivity and Born charges with their ground state (26 atoms, 12 k-points, spin-polarised): 91 min on 32 vCPUs (Intel Xeon).", "PBEsol+U single point (26 atoms, 16 k-points, spin-polarised): 29 s on 4 vCPUs (AMD EPYC).", "PBEsol+U single point (26 atoms, 80 k-points, spin-polarised): 32 s on 16 vCPUs (AMD EPYC).", "PBEsol+U single point with band energies, 6 runs (26 atoms, 80 k-points, spin-polarised): from 1.7 min (bands at 38 k-points) to 2.7 min (bands at 56 k-points) on 16 vCPUs (Intel Xeon), summing to 13 min.", "PBEsol+U DFPT permittivity and Born charges with their ground state (26 atoms, 12 k-points, spin-polarised): 11 min on 16 vCPUs (Intel Xeon).", "PBEsol+U DFPT permittivity and Born charges with their ground state (26 atoms, 24 k-points, further k-points of its own for the field's response, spin-polarised): 4.2 min on 16 vCPUs (Intel Xeon).", "PBEsol+U relaxation, 2 runs (26 atoms, spin-polarised): 39 s (16 k-points, 8 steps) and 79 s (80 k-points, 2 steps) on 16 vCPUs.", "PBEsol+U DFPT Γ-point phonons, permittivity and Born charges with their ground state (26 atoms, 24 k-points, further k-points of its own for the field's response, spin-polarised): 8.3 min on 16 vCPUs (AMD EPYC).", "PBEsol+U DFPT Γ-point phonons with their ground state (26 atoms, 120 k-points, spin-polarised): 39 min on 16 vCPUs (Intel Xeon).", "Together these used 100 vCPU-hours."]}}